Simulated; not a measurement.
{"formula": "Ti4Sb3", "space_group": "I-43d", "property": "relaxed structure and formation energy", "method": {"name": "r²SCAN", "program": "dft", "known_error": "On compounds other than oxides and halides in our tests, it missed measured formation enthalpies by 0.06 eV per atom and volumes by 1.6% on average. Its competing phases and elements may have used any of our builds. Put on one zero, their energies agreed within 0.13 meV per atom in nine of ten, but about one magnetic run in fifty ended in another state."}, "notes": ["A learned potential took the relaxation's first steps, and DFT finished it. No distortion of lower symmetry was looked for, except any that an order of spins or orbitals brings, so the crystal may be unstable against one.", "The values with spin–orbit coupling rest on a further run, with no atom moved. All the others leave it out.", "The hull is built from a list of measured and predicted phases of these elements, in the same method. Most of those were relaxed by a learned potential and then loosely by DFT, which in a few left the potential's cell as it was.", "In our tests the cohesive energies of 22 transition metals missed by 0.4 eV per atom on average, and a compound carries its elements' errors in proportion.", "The states at the Fermi level are averaged over about 0.1 eV.", "The formation energy is relative to ω-Ti (lower in r²SCAN than its usual form) and rhombohedral Sb.", "Our list of phases has no other structure of this formula, so none was compared."], "structure": {"cell": {"a": 8.19}, "sites": [["Ti", "16c", 0.082, 0.082, 0.082], ["Sb", "12a", 0.375, 0, 0.25]], "relaxed_in": "r²SCAN", "before_relaxation": {"source": "a calculated one, made by putting other elements into a structure from the Materials Project or the Crystallography Open Database and relaxing it with the learned potential PET-OMat", "space_group": "I-43d", "cell": {"a": 8.217}, "sites": [["Ti", "16c", 0.0815, 0.0815, 0.0815], ["Sb", "12a", 0.375, 0, 0.25]]}}, "values": {"formation_energy_eV_per_atom": -0.536, "energy_above_hull_meV_per_atom": 30, "cohesive_energy_eV_per_atom": 4.3, "band_gap_eV": 0.0, "states_at_fermi_level_per_eV_per_atom": 0.88, "unenhanced_sommerfeld_coefficient_mJ_per_K2_per_mol_of_atoms": 2.08, "density_g_per_cm3": 6.73, "volume_Å3_per_atom": 19.62, "magnetic_order": "none", "formation_energy_with_spin_orbit_eV_per_atom": -0.536, "band_gap_with_spin_orbit_eV": 0.0, "states_at_fermi_level_with_spin_orbit_per_eV_per_atom": 0.91, "dimensions_of_bonding": 3, "is_polar": false, "nearest_neighbours_Å": {"Ti–Sb": 2.82}, "neighbours": {"Ti": "6 Sb (3 at 2.82 and 3 at 2.85 Å) and 3 Ti at 3.06 Å", "Sb": "8 Ti (4 at 2.82 and 4 at 2.85 Å)"}, "shortest_distances_of_other_pairs_Å": {"Sb–Sb": 3.83}, "lowest_mixture_of_other_formulas": [{"formula": "Ti10Sb7", "space_group": "P-31m", "share_of_atoms": 0.809, "formation_energy_eV_per_atom": -0.566, "structure_is_by_analogy": true}, {"formula": "TiSb", "space_group": "P6_3/mmc", "share_of_atoms": 0.191, "formation_energy_eV_per_atom": -0.567, "structure_is_from": "the Materials Project"}], "energy_above_that_mixture_meV_per_atom": 30}, "notes_on_the_results": {"notes": ["The relaxed crystal is itself among the listed phases, one built by analogy.", "No lower state came from starting with parallel or opposed spins."]}, "run_times": {"relaxation_and_ground_state": ["The learned potential PET-MAD, first guess at the structure, which DFT may not use (14 atoms): 12 s on 4 vCPUs (AMD EPYC).", "r²SCAN single point, 8 runs (14 atoms): from 6 s (108 k-points, light settings) to 33 s (5×5×5 k-mesh, spin-polarised, light settings) on 4 vCPUs, summing to 2.4 min.", "r²SCAN single point, 4 runs (spin-polarised, light settings): from 9 s (28 atoms, 54 k-points) to 22 s (14 atoms, 5×5×5 k-mesh) on 16 vCPUs, summing to 58 s.", "r²SCAN relaxation (14 atoms, 6×6×6 k-mesh, 4 steps): 20 s on 4 vCPUs (Intel Xeon 6975P-C).", "r²SCAN single point with band energies (14 atoms, 6×6×6 k-mesh, bands at 50 k-points): 45 s on 4 vCPUs (Intel Xeon Platinum 8375C).", "r²SCAN single point with density of states (14 atoms, 4×4×4 k-mesh, 8×8×8 k-mesh for the density of states): 11 s on 4 vCPUs (Intel Xeon 6975P-C).", "r²SCAN+SOC single point with density of states (14 atoms, 4×4×4 k-mesh, 8×8×8 k-mesh for the density of states): 1.7 min on 4 vCPUs (Intel Xeon Platinum 8488C).", "Together these used 38 vCPU-minutes."]}}